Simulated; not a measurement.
{"material": "amorphous SiO₂/largely crystalline HfO₂ with an oxide layer of 50% Ge and 50% Lu, at 10.9×10¹⁴ cations/cm²", "family": "thinner and thicker dipole layers between amorphous silica and largely crystalline hafnia", "design": {"dopant": "Ge", "codopant": "Lu", "share": 50, "cations": 12}, "added_cations_1e14_per_cm2": {"Ge": 5.44, "Lu": 5.44}, "method": "Learned potentials made this structure. NEP89 quenched the two films, and PET-MAD relaxed them, and then, with every mass set to 25 u, melted the middle of the stack at 5000 K, held it at 3200 K for 4.5 ps, cooled it to 1400 K in 9 ps and then to 100 K, and relaxed it. r²SCAN at 500 eV (PAW, Γ point, dipole correction) then relaxed it for up to 12 steps, towards 0.12 eV/Å. Atoms tagged 0 stayed where the potentials put them, and those tagged 2 moved as one body. The undoped stacks' and crystalline oxides' values were calculated beforehand in the DFT code, with the same PAW files. A threshold shift is the vacuum step of a blank, which is the same stack with a layer of HfO₂, less this stack's. The blank's layer has as many cations as this one. What HSE06 adds to the blank is taken from a blank with eight. No cell was tested for whether bonds still join the silica to the hafnia.", "check_against_measurements": "At this dose the method failed its check. With La, Al and Y, mean shifts from the blank were 0.37 V off, where predicting no shift gives 0.29, though the three came out in the measured order. From the stack with no layer, which wasn't the check's zero, they were 0.20 V off. The measured values were interpolated or scaled from other doses, and the other elements and quantities are unchecked at this one. No measured shift was compared for Ge. No measured shift was compared for Lu.", "limits": "There is no silicon channel, gate metal or fixed charge, and the layer was put at the interface by hand. The potentials have no explicit long-range electrostatics. PET-MAD's energies favour large dipoles more than r²SCAN's do, so it probably exaggerates differences between layers. The slab's free faces can set its gap. The melt's height is fixed by an assumed volume for each oxide, which the added thickness mostly repeats.", "note": "This is one small glass. Its step scatters from glass to glass by 0.6 to 1.2 V, depending on the layer, so only the mean of many is a prediction. A state's shares are as the DFT code divides it among the atoms, and another division would give other shares.", "zero_of_the_shifts": "The blank only adds HfO₂ to HfO₂, which should shift nothing, yet its vacuum step lies 0.41 ± 0.05 V from that of the stack with no layer, for an unknown cause. So the zero of these shifts is unsure by about that much, and those from the blank were mostly more negative than the measured ones. This layer's mean shift is negative from the blank and positive from the stack with no layer, so the calculation doesn't show which way it moves a threshold.", "threshold_shift_of_all_cells_V": {"mean": -0.181, "standard_error": 0.082, "cells": 127, "mean_from_the_stack_with_no_layer": 0.219}, "r2SCAN": {"vacuum_step_hafnia_less_silica_eV": -2.445, "slab_gap_eV": 3.538, "highest_filled_state_shares": {"O": 0.91, "Si": 0.04, "Hf": 0.0, "Ge": 0.0, "Lu": 0.06}, "lowest_empty_state_shares": {"O": 0.4, "Si": 0.0, "Hf": 0.6, "Ge": 0.0, "Lu": 0.0}, "threshold_shift_V": 0.469, "largest_force_left_eV_per_angstrom": 0.115, "dopants": {"Ge": {"effective_coordination_number": 3.99, "oxygen_bond_angstrom": 1.766, "share_of_its_oxygens_on_Si": 0.3, "share_of_its_oxygens_on_Hf": 0.43}, "Lu": {"effective_coordination_number": 5.45, "oxygen_bond_angstrom": 2.233, "share_of_its_oxygens_on_Si": 0.24, "share_of_its_oxygens_on_Hf": 0.55}}, "Si_O_Si_bridges": 40, "oxygens_on_one_Si": 16, "O_O_bonds": 0}, "structure_from_the_learned_potentials": {"cell_angstrom": [10.5, 10.5, 30.0], "elements": "O O Si O Si O O O O O Si Si O O O O O O O Si O O Si O O O O O Si O O O O Si O Si O Si O O Si O O O Si O O O Si O Si Si Si Si Si O O O O O O O O O Si Si Si Si O Si O Si Hf O O O Hf Hf O O O O O O Hf Hf O O O O O O O O O O O O O O O Hf Hf O O Hf Hf O O Hf Hf O O O Hf O O Hf Hf Hf O Hf O O O O O Hf O O Hf Hf O Hf O O O O Hf Hf O O Hf Hf O Ge Ge O O O O Ge O O O Ge Lu O O Lu O Lu O O O O O Ge Lu Lu O O O O Lu Ge O", "tags": "000100110111100000111011001101010000010101100100101111111100111110000000112212212121222121111221222222112111122221221122112121122211211112121112111111111111111111111111111111111", "positions_angstrom": [[3.497, 2.172, 6.113], [4.709, 10.22, 8.44], [0.591, 2.062, 8.475], [7.44, 2.57, 9.122], [2.102, 1.363, 6.123], [1.678, 7.81, 5.015], [0.745, 2.13, 10.074], [2.549, 3.786, 10.984], [9.574, 1.588, 8.131], [8.598, 0.557, 10.458], [6.08, 3.395, 9.022], [0.28, 5.743, 11.517], [5.722, 3.865, 10.524], [1.025, 2.388, 5.458], [9.637, 4.157, 6.206], [4.038, 8.484, 5.667], [7.383, 0.137, 8.082], [5.687, 0.768, 6.273], [4.795, 8.481, 10.344], [3.074, 5.241, 11.475], [0.04, 5.943, 9.922], [10.448, 8.305, 8.748], [4.44, 10.087, 10.071], [9.796, 6.746, 12.29], [1.365, 6.654, 7.396], [8.922, 6.267, 7.827], [8.298, 7.197, 10.191], [2.329, 7.827, 9.663], [2.509, 8.99, 5.773], [4.452, 2.343, 12.63], [2.26, 10.498, 5.248], [2.997, 10.407, 10.649], [4.19, 7.248, 8.044], [8.236, 1.189, 8.95], [9.948, 6.637, 5.48], [6.011, 10.142, 7.414], [7.526, 5.428, 5.786], [3.889, 7.378, 9.613], [5.747, 3.474, 6.188], [0.088, 3.378, 17.593], [4.978, 2.168, 6.728], [7.31, 6.423, 12.711], [0.117, 4.14, 11.813], [4.911, 2.234, 8.371], [9.001, 5.64, 6.335], [6.606, 1.258, 13.177], [5.216, 6.1, 6.148], [1.629, 1.094, 7.672], [7.36, 5.385, 13.993], [0.963, 3.523, 7.835], [4.454, 4.564, 20.172], [9.529, 6.968, 9.142], [5.204, 0.848, 12.521], [1.181, 2.977, 11.365], [8.345, 7.342, 11.828], [3.962, 5.941, 10.328], [4.123, 4.965, 12.708], [1.35, 1.909, 12.586], [6.573, 4.87, 8.241], [2.074, 9.091, 7.326], [0.896, 5.927, 14.662], [5.504, 0.474, 10.956], [9.053, 0.462, 13.315], [0.14, 9.76, 11.692], [9.123, 10.22, 11.814], [6.244, 4.941, 6.634], [4.938, 7.596, 6.676], [1.471, 7.997, 8.321], [6.199, 8.6, 6.948], [1.042, 6.544, 5.797], [1.518, 5.007, 5.513], [0.704, 3.779, 6.233], [10.308, 4.565, 15.737], [8.113, 0.17, 17.609], [6.366, 6.583, 23.17], [9.866, 4.06, 22.98], [4.674, 10.057, 19.564], [8.116, 5.468, 23.462], [8.112, 9.347, 24.915], [0.912, 3.291, 20.639], [6.366, 4.059, 22.978], [6.329, 1.283, 19.348], [2.866, 6.583, 23.171], [1.26, 8.586, 21.001], [4.615, 5.469, 23.462], [1.114, 0.22, 23.447], [8.119, 6.908, 24.982], [8.1, 0.723, 21.415], [9.865, 1.34, 23.162], [2.312, 3.424, 14.882], [7.488, 6.789, 18.528], [3.356, 5.822, 15.934], [8.049, 6.906, 21.331], [4.613, 9.348, 24.919], [4.616, 6.907, 24.985], [1.069, 0.829, 21.303], [6.363, 9.311, 22.966], [4.614, 4.094, 24.931], [9.866, 6.586, 23.16], [4.613, 1.652, 24.976], [9.866, 9.314, 22.964], [6.366, 8.058, 24.552], [9.834, 1.552, 17.166], [5.033, 10.124, 17.516], [2.866, 9.309, 22.965], [6.444, 2.132, 21.155], [9.753, 2.335, 21.163], [1.182, 6.067, 21.284], [6.714, 9.963, 15.3], [1.114, 5.468, 23.46], [9.866, 8.056, 24.547], [1.116, 4.094, 24.932], [1.115, 1.652, 24.978], [8.949, 8.001, 16.821], [2.866, 8.057, 24.553], [2.865, 1.335, 23.16], [9.963, 6.342, 19.41], [2.863, 7.442, 20.745], [9.866, 2.802, 24.56], [6.365, 2.801, 24.558], [0.426, 5.93, 17.178], [1.246, 10.179, 19.531], [8.114, 4.094, 24.934], [5.658, 3.665, 16.902], [2.864, 4.059, 22.977], [4.368, 5.778, 21.267], [2.926, 1.038, 19.464], [4.614, 0.219, 23.446], [1.111, 6.907, 24.982], [6.365, 1.335, 23.164], [6.528, 5.398, 17.234], [2.7, 2.294, 20.932], [8.115, 1.652, 24.98], [10.056, 7.455, 21.065], [9.724, 9.143, 19.824], [4.737, 0.598, 21.359], [4.73, 3.185, 21.024], [1.114, 9.347, 24.918], [8.215, 10.385, 19.556], [8.115, 0.222, 23.447], [6.684, 9.041, 19.441], [5.718, 5.125, 19.314], [6.434, 7.072, 20.229], [2.865, 2.801, 24.556], [2.618, 8.202, 13.812], [7.686, 0.661, 14.408], [5.344, 3.772, 12.184], [1.815, 6.132, 11.909], [1.957, 0.383, 14.616], [8.132, 8.913, 12.088], [4.564, 1.624, 15.603], [1.437, 2.019, 14.389], [9.562, 1.505, 19.346], [3.073, 3.977, 19.555], [8.815, 4.874, 14.412], [2.192, 7.009, 14.976], [2.054, 9.911, 12.471], [2.637, 8.188, 16.414], [6.425, 4.056, 13.531], [4.37, 3.661, 15.098], [8.046, 3.301, 20.973], [3.823, 10.141, 15.387], [6.5, 5.926, 15.276], [4.286, 10.286, 13.28], [8.003, 1.799, 15.737], [8.532, 5.083, 17.034], [5.237, 7.163, 17.488], [3.506, 6.962, 17.343], [1.072, 4.838, 19.035], [6.983, 8.768, 17.069], [2.905, 9.028, 19.253], [0.679, 0.24, 17.676], [2.798, 6.446, 18.885], [4.752, 8.223, 20.683], [6.175, 1.483, 17.015], [9.311, 6.604, 17.753], [10.456, 2.39, 15.259]]}, "structure_after_r2SCAN": {"cell_angstrom": [10.5, 10.5, 30.0], "elements": "O O Si O Si O O O O O Si Si O O O O O O O Si O O Si O O O O O Si O O O O Si O Si O Si O O Si O O O Si O O O Si O Si Si Si Si Si O O O O O O O O O Si Si Si Si O Si O Si Hf O O O Hf Hf O O O O O O Hf Hf O O O O O O O O O O O O O O O Hf Hf O O Hf Hf O O Hf Hf O O O Hf O O Hf Hf Hf O Hf O O O O O Hf O O Hf Hf O Hf O O O O Hf Hf O O Hf Hf O Ge Ge O O O O Ge O O O Ge Lu O O Lu O Lu O O O O O Ge Lu Lu O O O O Lu Ge O", "tags": "000100110111100000111011001101010000010101100100101111111100111110000000112212212121222121111221222222112111122221221122112121122211211112121112111111111111111111111111111111111", "positions_angstrom": [[3.497, 2.172, 6.113], [4.709, 10.22, 8.44], [0.591, 2.062, 8.475], [7.442, 2.573, 9.121], [2.102, 1.363, 6.123], [1.678, 7.81, 5.015], [0.72, 2.16, 10.068], [2.544, 3.862, 10.887], [9.574, 1.588, 8.131], [8.59, 0.585, 10.44], [6.084, 3.394, 9.004], [0.264, 5.792, 11.479], [5.738, 3.919, 10.494], [1.025, 2.388, 5.458], [9.637, 4.157, 6.206], [4.038, 8.484, 5.667], [7.383, 0.137, 8.082], [5.687, 0.768, 6.273], [4.775, 8.548, 10.366], [3.061, 5.308, 11.406], [-0.012, 5.925, 9.89], [10.448, 8.305, 8.748], [4.432, 10.143, 10.036], [9.773, 6.816, 12.214], [1.365, 6.654, 7.396], [8.922, 6.267, 7.827], [8.282, 7.306, 10.114], [2.335, 7.847, 9.66], [2.509, 8.99, 5.773], [4.415, 2.468, 12.552], [2.26, 10.498, 5.248], [2.977, 10.504, 10.54], [4.19, 7.248, 8.044], [8.236, 1.189, 8.95], [9.948, 6.637, 5.48], [6.011, 10.142, 7.414], [7.526, 5.428, 5.786], [3.903, 7.433, 9.608], [5.747, 3.474, 6.188], [0.16, 3.564, 17.281], [4.978, 2.168, 6.728], [7.267, 6.489, 12.536], [0.14, 4.188, 11.826], [4.911, 2.234, 8.371], [9.001, 5.64, 6.335], [6.642, 1.488, 12.936], [5.216, 6.1, 6.148], [1.629, 1.094, 7.672], [7.365, 5.538, 13.862], [0.963, 3.523, 7.835], [4.397, 4.857, 19.856], [9.521, 6.989, 9.114], [5.208, 1.01, 12.38], [1.194, 3.05, 11.301], [8.336, 7.428, 11.736], [4.016, 5.998, 10.322], [4.064, 5.022, 12.681], [1.426, 1.964, 12.491], [6.573, 4.87, 8.241], [2.074, 9.091, 7.326], [0.945, 6.072, 14.348], [5.49, 0.598, 10.837], [9.079, 0.568, 13.217], [0.14, 9.788, 11.615], [9.137, 10.262, 11.757], [6.244, 4.941, 6.634], [4.938, 7.596, 6.676], [1.471, 7.997, 8.321], [6.199, 8.6, 6.948], [1.042, 6.544, 5.797], [1.518, 5.007, 5.513], [0.704, 3.779, 6.233], [10.422, 4.678, 15.413], [8.096, 0.345, 17.301], [6.306, 7.036, 22.804], [9.806, 4.513, 22.615], [4.616, 10.303, 19.25], [8.055, 5.921, 23.097], [8.051, 9.8, 24.55], [0.893, 3.587, 20.291], [6.306, 4.512, 22.613], [6.293, 1.556, 19.004], [2.805, 7.035, 22.806], [1.181, 8.876, 20.685], [4.555, 5.922, 23.096], [1.054, 0.673, 23.082], [8.058, 7.361, 24.617], [8.036, 1.092, 21.063], [9.804, 1.792, 22.796], [2.108, 3.599, 14.793], [7.493, 7.058, 18.223], [3.372, 5.984, 15.717], [8.005, 7.089, 20.975], [4.553, 9.801, 24.554], [4.555, 7.36, 24.62], [1.017, 1.145, 20.952], [6.302, 9.764, 22.601], [4.553, 4.547, 24.566], [9.805, 7.038, 22.795], [4.553, 2.105, 24.611], [9.805, 9.767, 22.599], [6.306, 8.51, 24.187], [9.786, 1.758, 16.88], [5.0, 10.323, 17.244], [2.805, 9.762, 22.6], [6.41, 2.489, 20.761], [9.713, 2.679, 20.779], [1.131, 6.368, 20.952], [6.642, 10.234, 15.065], [1.054, 5.921, 23.095], [9.805, 8.509, 24.182], [1.056, 4.547, 24.567], [1.054, 2.104, 24.613], [8.955, 8.181, 16.442], [2.805, 8.51, 24.188], [2.804, 1.788, 22.795], [9.983, 6.612, 19.031], [2.8, 7.74, 20.439], [9.805, 3.254, 24.195], [6.304, 3.254, 24.193], [0.44, 6.12, 16.815], [1.182, 10.435, 19.212], [8.054, 4.547, 24.569], [5.64, 3.891, 16.635], [2.803, 4.511, 22.612], [4.282, 6.092, 20.916], [2.852, 1.289, 19.085], [4.553, 0.672, 23.081], [1.05, 7.36, 24.617], [6.304, 1.788, 22.799], [6.563, 5.586, 16.998], [2.695, 2.542, 20.548], [8.054, 2.105, 24.615], [9.993, 7.714, 20.67], [9.636, 9.41, 19.508], [4.627, 0.972, 20.988], [4.67, 3.51, 20.753], [1.053, 9.8, 24.553], [8.143, 10.658, 19.246], [8.055, 0.675, 23.082], [6.644, 9.297, 19.148], [5.703, 5.37, 19.043], [6.382, 7.335, 19.877], [2.805, 3.254, 24.191], [2.707, 8.302, 13.561], [7.677, 0.896, 14.198], [5.35, 3.881, 12.141], [1.802, 6.203, 11.804], [1.961, 0.467, 14.519], [8.138, 8.983, 12.072], [4.445, 1.838, 15.417], [1.416, 2.082, 14.27], [9.512, 1.765, 19.016], [3.082, 4.208, 19.164], [8.826, 4.998, 14.224], [2.213, 7.159, 14.723], [2.058, 10.014, 12.343], [2.619, 8.354, 16.148], [6.366, 4.226, 13.522], [4.216, 3.873, 14.936], [8.003, 3.638, 20.545], [3.866, 10.294, 15.212], [6.596, 6.255, 15.113], [4.33, 10.427, 13.141], [7.934, 2.066, 15.504], [8.54, 5.217, 16.84], [5.234, 7.395, 17.286], [3.519, 7.168, 17.087], [1.08, 5.084, 18.678], [7.005, 8.954, 16.758], [2.845, 9.287, 18.945], [0.61, 0.426, 17.362], [2.772, 6.686, 18.611], [4.701, 8.515, 20.378], [6.12, 1.718, 16.726], [9.318, 6.787, 17.371], [10.362, 2.446, 14.981]]}, "run_times": ["melt and quench of 2 cells with the learned potential PET-MAD, 64 runs (177 atoms): 4,263 to 6,006 s each on 4 vCPUs (AMD EPYC).", "r²SCAN relaxation, 127 runs (177 atoms): 154 to 1,325 s each on 16 vCPUs (AMD EPYC, Intel Xeon).", "HSE06 single point, 4 runs (177 atoms): 616 to 988 s each on 16 vCPUs (AMD EPYC, Intel Xeon).", "r²SCAN relaxation (177 atoms): 655 s on 16 vCPUs (Intel Xeon)."]}